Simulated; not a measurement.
{"formula": "Sr2Pd5Ag5", "space_group": "Pmmm", "property": "relaxed structure and formation energy", "method": {"name": "r²SCAN", "program": "dft", "known_error": "On alloys and other crystals with few anions or none in our tests, it missed measured formation enthalpies by 0.05 eV per atom and volumes by 1.5% on average. Its competing phases and elements may have used any of our builds. Put on one zero, their energies agreed within 0.13 meV per atom in nine of ten, but about one magnetic run in fifty ended in another state."}, "notes": ["A learned potential took the relaxation's first steps, and DFT finished it. No distortion of lower symmetry was looked for, except any that an order of spins or orbitals brings, so the crystal may be unstable against one.", "The hull is built from a list of measured and predicted phases of these elements, in the same method. Most of those were relaxed by a learned potential and then loosely by DFT, which in a few left the potential's cell as it was.", "In our tests the cohesive energies of 22 transition metals missed by 0.4 eV per atom on average, and a compound carries its elements' errors in proportion.", "The states at the Fermi level are averaged over about 0.1 eV.", "A label such as Sr1 counts that element's sites, in the structure's order.", "The formation energy is relative to fcc Sr (ferromagnetic in r²SCAN, unlike the real metal; the moments lower that metal by about 8 meV per Sr atom), fcc Pd (ferromagnetic in r²SCAN, unlike the real metal; the moments lower that metal by about 10 meV per Pd atom) and fcc Ag.", "Our list of phases has no other structure of this formula, so none was compared."], "values": {"formation_energy_eV_per_atom": -0.353, "energy_above_hull_meV_per_atom": 14, "cohesive_energy_eV_per_atom": 3.56, "band_gap_eV": 0.0, "states_at_fermi_level_per_eV_per_atom": 0.25, "unenhanced_sommerfeld_coefficient_mJ_per_K2_per_mol_of_atoms": 0.58, "density_g_per_cm3": 8.66, "volume_Å3_per_atom": 19.92, "magnetic_order": "none", "dimensions_of_bonding": 3, "is_polar": false, "nearest_neighbours_Å": {"Pd–Ag": 2.74, "Ag–Ag": 2.78, "Sr–Ag": 3.15}, "neighbours": {"Sr1": "10 Ag (2 at 3.21, 4 at 3.24 and 4 at 3.57 Å) and 8 Pd at 3.57 Å", "Sr2": "6 Ag (2 at 3.15 and 4 at 3.21 Å) and 12 Pd (8 at 3.56 and 4 at 3.57 Å)", "Pd1": "4 Ag at 2.75 Å, 4 Pd at 2.77 Å and 4 Sr at 3.57 Å [icosahedron]", "Pd2": "5 Ag (4 at 2.74 and 1 at 2.79 Å), 3 Pd (1 at 2.77, 1 at 2.78 and 1 at 2.79 Å) and 4 Sr (2 at 3.56 and 2 at 3.57 Å) [icosahedron]", "Ag1": "4 Ag at 2.78 Å, 4 Pd at 2.79 Å and 4 Sr at 3.57 Å [icosahedron]", "Ag2": "6 Pd (4 at 2.74 and 2 at 2.75 Å), 3 Ag (2 at 3.19 and 1 at 3.21 Å) and 3 Sr at 3.21 Å", "Ag3": "4 Pd at 2.74 Å, 5 Ag (2 at 2.78, 2 at 3.19 and 1 at 3.33 Å) and 3 Sr (1 at 3.15 and 2 at 3.24 Å)"}, "lowest_mixture_of_other_formulas": [{"formula": "Sr3Pd7Ag2", "space_group": "R-3m", "share_of_atoms": 0.5, "formation_energy_eV_per_atom": -0.537, "structure_is_from": "Alexandria"}, {"formula": "PdAg5", "space_group": "Cmmm", "share_of_atoms": 0.25, "formation_energy_eV_per_atom": -0.052, "structure_is_from": "Alexandria"}, {"formula": "SrPd2Ag3", "space_group": "Amm2", "share_of_atoms": 0.25, "formation_energy_eV_per_atom": -0.342, "structure_is_from": "our own calculations"}], "energy_above_that_mixture_meV_per_atom": 14}, "structure": {"cell": {"a": 4.458, "b": 5.569, "c": 9.629}, "sites": [["Sr", "1a", 0, 0, 0], ["Sr", "1g", 0, 0.5, 0.5], ["Pd", "1d", 0.5, 0, 0.5], ["Pd", "4v", 0.5, 0.2493, 0.2511], ["Ag", "1f", 0.5, 0.5, 0], ["Ag", "2q", 0, 0, 0.3334], ["Ag", "2r", 0, 0.5, 0.1727]], "relaxed_in": "r²SCAN", "before_relaxation": {"source": "a calculated one from the Alexandria database", "space_group": "Pmmm", "cell": {"a": 4.518, "b": 5.628, "c": 9.719}, "sites": [["Sr", "1a", 0, 0, 0], ["Sr", "1g", 0, 0.5, 0.5], ["Pd", "1d", 0.5, 0, 0.5], ["Pd", "4v", 0.5, 0.2497, 0.2517], ["Ag", "1f", 0.5, 0.5, 0], ["Ag", "2q", 0, 0, 0.3332], ["Ag", "2r", 0, 0.5, 0.173]]}}, "notes_on_the_results": {"notes": ["The relaxed crystal is itself among the listed phases, one from Alexandria.", "No lower state came from starting with parallel spins."]}, "run_times": {"relaxation_and_ground_state": ["The learned potential PET-MAD, first guess at the structure, which DFT may not use (12 atoms): 11 s on 4 vCPUs (AMD EPYC).", "r²SCAN single point, 4 runs (12 atoms): from 12 s (144 k-points, light settings) to 22 s (144 k-points, spin-polarised, light settings) on 4 vCPUs (AMD EPYC), summing to 68 s.", "r²SCAN single point (12 atoms, 378 k-points): 12 s on 16 vCPUs (AMD EPYC).", "r²SCAN relaxation, 2 runs (12 atoms, 4 steps): 11 s (168 k-points) and 16 s (378 k-points) on 16 vCPUs (AMD EPYC).", "r²SCAN single point with band energies (12 atoms, 180 k-points, bands at 192 k-points): 17 s on 16 vCPUs (AMD EPYC).", "Together these used 20 vCPU-minutes."]}}